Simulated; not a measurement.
{"formula": "Ca2Cu5Zn4", "space_group": "Fmmm", "property": "electric field gradients and quadrupole couplings", "method": {"name": "r²SCAN", "program": "dft", "known_error": "In our tests on 74 crystals, 83 quadrupole couplings of various elements lay typically 10% from the measured ones, and within 25% four times in five, though small ones can be far off."}, "notes": ["The gradients are for atoms at rest. Vzz is the tensor's principal value of largest size. A coupling is the size of eQVzz/h, for the isotope's tabulated quadrupole moment Q (Stone, IAEA, INDC(NDS)-0833, 2021). A site's number counts its element's sites in the structure's order."], "caution": "Some of these results are doubtful; see the notes after them.", "structure": {"cell": {"a": 5.283, "b": 8.974, "c": 15.463}, "sites": [["Ca", "8i", 0, 0, 0.3637], ["Cu", "4a", 0, 0, 0], ["Cu", "8e", 0.25, 0.25, 0], ["Cu", "8f", 0.25, 0.25, 0.25], ["Zn", "16m", 0, 0.1602, 0.1278]], "relaxed_in": "r²SCAN", "starting_structure": "a calculated one from the Alexandria database"}, "values": {"sites": {"Ca": {"Vzz_1e21_V_per_m2": 2.25, "asymmetry": 0.39, "isotope": "43Ca", "quadrupole_coupling_size_MHz": 2.22, "highest_NQR_line_MHz": 0.469}, "Cu1": {"Vzz_1e21_V_per_m2": 3.17, "asymmetry": 0.35, "Vzz_axis": "along a", "isotope": "63Cu", "quadrupole_coupling_size_MHz": 16.8, "highest_NQR_line_MHz": 8.59}, "Cu2": {"Vzz_1e21_V_per_m2": -3.21, "asymmetry": 0.94, "Vzz_axis": "at 52° to its shortest bond (to Zn)", "isotope": "63Cu", "quadrupole_coupling_size_MHz": 17.1, "highest_NQR_line_MHz": 9.71}, "Cu3": {"Vzz_1e21_V_per_m2": 5.63, "asymmetry": 0.11, "Vzz_axis": "along b", "isotope": "63Cu", "quadrupole_coupling_size_MHz": 30.0, "highest_NQR_line_MHz": 15.0}, "Zn": {"Vzz_1e21_V_per_m2": -4.62, "asymmetry": 0.35, "isotope": "67Zn", "quadrupole_coupling_size_MHz": 13.6, "highest_NQR_line_MHz": 4.0}}}, "ground_state": {"method": "r²SCAN", "program": "dft", "energy_above_hull_meV_per_atom": 48, "magnetic_order": "none"}, "notes_on_the_results": {"notes": ["By Löwdin's projections, Cu1's d orbitals hold 9.80 electrons, and dxy + dx²−y² − (dxz + dyz)/2 − dz² is −0.03, with z along the axis of Vzz; Cu2's d orbitals hold 9.81 electrons, and dxy + dx²−y² − (dxz + dyz)/2 − dz² is +0.02, with z along the axis of Vzz; Cu3's d orbitals hold 9.81 electrons, and dxy + dx²−y² − (dxz + dyz)/2 − dz² is −0.04, with z along the axis of Vzz. These counts move charge from anions to cations, so they compare only between sites with like neighbours, and to about 0.03 electron. A positive imbalance makes Vzz more positive, but uneven p orbitals, which aren't counted, often outweigh it.", "At Ca and Zn, a coarser mesh of k-points may change the gradient by up to a quarter, or by 0.04 × 10²¹ V/m² where it is small.", "Where the asymmetry is near 1, Vzz's sign and axis say little."]}, "run_times": {"this_property": ["r²SCAN single point with electric field gradients (11 atoms, 1,029 k-points): 22 s on 16 vCPUs (Intel Xeon).", "r²SCAN single point with electric field gradients (11 atoms, 480 k-points): 1.7 min on 4 vCPUs (Intel Xeon).", "r²SCAN single point (11 atoms, 480 k-points): 90 s on 4 vCPUs (Intel Xeon).", "Together these used 19 vCPU-minutes."]}}